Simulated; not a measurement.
{"formula": "Na3Zn4F12", "space_group": "Im-3", "property": "optical response and colour of a metal", "method": {"name": "r²SCAN", "program": "dft", "known_error": "In our tests on 21 metals, its reflectance near 633 nm missed the measured one by 4 percentage points in the median, but by 19 to 28 in copper, TiN and AuAl₂, and in an earlier test by 38 in VN."}, "notes": ["The spectrum is that of independent particles, without local fields or spin–orbit coupling. The free electrons' damping isn't calculated, but taken as 0.1 eV. The transitions between bands are smeared by 0.1 eV, and their lifetimes, which would smooth peaks and dips, are left out.", "A reflectance is a flat surface's at normal incidence, and the colour is that of its mirror reflection in daylight. They and ε are means over polarisations. The film is free-standing and has that mean ε, and the sunlight is AM1.5G. The sphere is far smaller than the wavelength, and a value for a range is a mean over photon energy.", "These are the figures of the magnetic order that is given, and can change much with that order. The plasma energy and colour can be far off if the moments are false.", "The lowest plasmon is taken as the first energy at which ε₁ rises through zero with an ε₂ under 2, or under 5 if that zero is sharp. The strongest peak of energy loss can lie far higher.", "The remaining notes are on the crystal's structure and ground state.", "Without a U, r²SCAN can turn an insulating oxide or halide with moments into a metal.", "r²SCAN can give a metal moments that are too large, or that the real one lacks, and can choose the wrong order."], "caution": "The crystal's structure or ground state is in some doubt; see the notes after the results.", "values": {"unscreened_plasma_energy_of_free_electrons_eV": 1.73, "lowest_plasmon_eV": 1.24, "interband_onset_eV": null, "width_of_clear_window_above_plasmon_eV": 7.06, "reflectance_percent": {"450 nm": 1, "550 nm": 2, "633 nm": 2, "650 nm": 2}, "permittivity_at_633_nm": {"ε1": 1.1, "ε2": 0.6}, "interband_ε2": {"0.5 eV": 2.2, "0.75 eV": 0.49, "1 eV": 0.19, "1.25 eV": 0.27, "1.5 eV": 0.29, "2 eV": 0.51, "3 eV": 0.02, "5 eV": 0.0}, "colour_CIELAB": {"L*": 12, "a*": -2, "b*": 11, "C*": 12}, "sunlight_absorbed_by_an_opaque_piece_percent": 81, "daylight_through_a_10_nm_film_percent": 95, "absorption_of_a_small_sphere_in_water_um2_per_um3": {"400 to 700 nm": 3.8, "700 to 1350 nm": 5.9}, "mean_interband_ε2_from_800_to_2500_nm": 0.47}, "structure": {"cell": {"a": 7.739}, "sites": [["Na", "6b", 0, 0.5, 0.5], ["Zn", "8c", 0.25, 0.25, 0.25], ["F", "24g", 0, 0.2139, 0.2962]], "relaxed_in": "r²SCAN", "starting_structure": "a calculated one from the Alexandria database"}, "ground_state": {"method": "r²SCAN", "program": "dft", "energy_above_hull_meV_per_atom": 1, "magnetic_order": "ferromagnetic", "kind_of_order_is_decided_in_this_method": false}, "notes_on_the_results": {"notes": ["With the transitions between bands, the lowest plasmon lies at 1.24 eV, where the mean ε₁ rises through zero and ε₂, with the free electrons' part, is 0.42.", "Up to 8 eV, the mean ε₂ of the transitions between bands has a local peak of 0.70 at 1.8 eV. It is already over 1 at 0.3 eV, the lowest energy that is looked at, so no onset is given. But it falls under 1 higher up. Counting only energies below 5 eV, it stays there longest from 0.62 eV, and that stretch ends at 8.30 eV. It stays under 1 from the plasmon up to 8.30 eV, which is a clear window of 7.06 eV.", "Between 0.5 and 5 eV, a small sphere of it in water absorbs with its most prominent peak at 0.82 eV, where its cross-section for each volume is 93 μm² per μm³ and ε is −3.3 + 0.90i. The sphere's plasmon needs ε₁ near −3.5 and a small ε₂.", "The remaining notes are on the crystal's structure and ground state.", "The magnetic order is undecided, since the lowest states are too close to rank with confidence."]}, "run_times": {"this_property": ["r²SCAN single point with independent-particle optics (19 atoms, 8×8×8 k-mesh, 155 bands, k·p interpolation between the k-points, spin-polarised): 91 s on 16 vCPUs (Intel Xeon)."]}}